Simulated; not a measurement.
{"material": "amorphous Ta₀.₈Nb₀.₂O₁.₅₂N₀.₆₅ on monolayer MoS₂", "family": "amorphous insulators on monolayer channels", "design": {"channel": "MoS2", "host": "Ta", "guest": "Nb", "share": 0.2, "nitrogen": 0.3}, "what": "one cell of amorphous Ta₀.₈Nb₀.₂O₁.₅₂N₀.₆₅", "formula": "Nb6Ta24N20O45", "method": "Quenched from the melt with the learned potential PET-MAD, which also gave the vibrations, and relaxed with its cell in r²SCAN (our DFT code). The gap with vibrations is from one snapshot, so its difference from the gap at rest is noisy. A gap is at Γ. It passes over one filled level for every 20 anions, and up to as many empty ones that are spread over fewer than ten atoms. The optical permittivity is from r²SCAN in VASP.", "check_against_measurements": {"summary": "This method failed its check, against 20 barriers for holes by photoemission on MoS₂ and WS₂ of one or more layers. A change of insulator was 1.31 eV off (root mean square), where 0.5 was allowed and predicting no change gives 1.28. The values were 1.0 eV off, and the worst, one each of TiO₂ and ZnO, 2.5 eV. Three changes of channel on silica were 0.95 eV off, against 0.57. Six conduction edges by internal photoemission were from 0.4 eV too low to 1.4 eV too high. These figures are from before hydrogen was tethered to the anions in the melt. The channel's gap, which the barrier for electrons subtracts, is unchecked, as are the density, the permittivity and the bonds.", "properties": {}}, "caveats": ["By our own rule, a cell is partly crystallised if its cations' strongest Bragg peak is over half a perfect crystal's. Glassy ones have 0.15 to 0.4 of it, and some lie between.", "The hybrid's gaps of these glasses can miss those of real films by about 2 eV either way. Silica's is 9.9 eV against a measured 8.9 (Afanas'ev and Stesmans, 2000)."], "quench_ps": 13.8, "partly_crystallised": false, "density_g_cm3": 7.141, "optical_permittivity_zz": 5.291, "gap_ev": {"r2scan": 2.769, "hse06": 3.561, "dielectric_dependent_pbe0": 3.843, "dielectric_dependent_pbe0_with_vibrations": 3.608}, "cations": {"Nb": {"anions_around": 5.333, "median_bond_angstrom": 2.013}, "Ta": {"anions_around": 5.5, "median_bond_angstrom": 1.991}}, "largest_force_left_ev_angstrom": 0.036, "structure_from_learned_potential": {"lattice_angstrom": [[11.082, 0.0, 0.0], [0.0, 11.082, 0.0], [0.0, 0.0, 11.082]], "sites_fractional": [["Ta", 0.4677, 0.8597, 0.2132], ["Ta", 0.9339, 0.7054, 0.34], ["O", 0.9856, 0.3053, 0.9409], ["Nb", 0.213, 0.42, 0.4881], ["O", 0.0328, 0.9179, 0.0925], ["N", 0.3304, 0.3229, 0.5716], ["O", 0.179, 0.7741, 0.4977], ["Ta", 0.1838, 0.8329, 0.0402], ["O", 0.8725, 0.8609, 0.3587], ["O", 0.4908, 0.1828, 0.4468], ["N", 0.2538, 0.9617, 0.9475], ["O", 0.317, 0.7433, 0.9338], ["Ta", 0.5919, 0.5655, 0.6313], ["O", 0.6861, 0.7813, 0.5049], ["O", 0.8826, 0.3377, 0.6876], ["N", 0.4778, 0.9245, 0.8495], ["O", 0.3888, 0.5292, 0.9123], ["N", 0.5617, 0.2129, 0.1957], ["O", 0.2372, 0.3745, 0.1043], ["O", 0.6289, 0.5348, 0.27], ["Nb", 0.5451, 0.4605, 0.9073], ["O", 0.1943, 0.2408, 0.7941], ["Ta", 0.176, 0.2969, 0.9634], ["O", 0.7496, 0.1229, 0.7406], ["Ta", 0.096, 0.1753, 0.3679], ["O", 0.2105, 0.7422, 0.7354], ["Ta", 0.3645, 0.2692, 0.1689], ["O", 0.373, 0.876, 0.3953], ["N", 0.7119, 0.3511, 0.9092], ["O", 0.6246, 0.5811, 0.0098], ["Nb", 0.5822, 0.1101, 0.3338], ["Ta", 0.5201, 0.8442, 0.5019], ["Ta", 0.2074, 0.8506, 0.3458], ["Ta", 0.2416, 0.601, 0.8548], ["N", 0.7077, 0.9122, 0.8304], ["N", 0.9269, 0.5571, 0.7766], ["O", 0.854, 0.6233, 0.2191], ["Ta", 0.2723, 0.1729, 0.6645], ["O", 0.8704, 0.5289, 0.9958], ["O", 0.7988, 0.1269, 0.0758], ["O", 0.158, 0.4587, 0.8894], ["Ta", 0.6261, 0.784, 0.9129], ["Ta", 0.7623, 0.9386, 0.4702], ["Ta", 0.5057, 0.2997, 0.6005], ["N", 0.7396, 0.1071, 0.4175], ["O", 0.9525, 0.2216, 0.4704], ["N", 0.4322, 0.0235, 0.1582], ["Ta", 0.3136, 0.8777, 0.7973], ["O", 0.4065, 0.4111, 0.2713], ["N", 0.8685, 0.9986, 0.5944], ["O", 0.1086, 0.1576, 0.0423], ["O", 0.4613, 0.69, 0.2705], ["O", 0.9497, 0.616, 0.4769], ["Ta", 0.3021, 0.6809, 0.5779], ["Ta", 0.9326, 0.6783, 0.9056], ["O", 0.5102, 0.3548, 0.0293], ["N", 0.291, 0.5634, 0.436], ["N", 0.5982, 0.973, 0.5962], ["O", 0.7568, 0.3656, 0.1464], ["N", 0.0946, 0.692, 0.9607], ["O", 0.678, 0.2743, 0.5694], ["Nb", 0.5877, 0.0438, 0.7503], ["O", 0.1328, 0.995, 0.3557], ["Ta", 0.7313, 0.5273, 0.1397], ["Ta", 0.4127, 0.052, 0.9914], ["O", 0.9428, 0.0471, 0.8973], ["O", 0.249, 0.0058, 0.704], ["N", 0.7504, 0.5399, 0.5875], ["O", 0.9334, 0.8127, 0.7917], ["O", 0.5758, 0.122, 0.947], ["N", 0.2818, 0.8262, 0.182], ["N", 0.3342, 0.2042, 0.9977], ["O", 0.1278, 0.3465, 0.3599], ["N", 0.5404, 0.4254, 0.7293], ["Ta", 0.8196, 0.1836, 0.5692], ["Nb", 0.9125, 0.5004, 0.6176], ["Nb", 0.4656, 0.5443, 0.3569], ["O", 0.5562, 0.8181, 0.0695], ["N", 0.5872, 0.9247, 0.3413], ["O", 0.0862, 0.4558, 0.5887], ["O", 0.3919, 0.8316, 0.6332], ["O", 0.535, 0.4501, 0.4932], ["N", 0.4534, 0.1647, 0.7064], ["N", 0.4808, 0.6658, 0.5225], ["Ta", 0.8708, 0.3981, 0.8692], ["Ta", 0.861, 0.9671, 0.7753], ["O", 0.0842, 0.7346, 0.2803], ["Ta", 0.6668, 0.2347, 0.0509], ["O", 0.7851, 0.748, 0.9737], ["Ta", 0.9693, 0.076, 0.0757], ["O", 0.1697, 0.1549, 0.5262], ["O", 0.9856, 0.1349, 0.2396], ["O", 0.2599, 0.188, 0.2695], ["O", 0.5916, 0.6668, 0.7856], ["O", 0.299, 0.5519, 0.6921]]}, "structure_after_r2scan": {"lattice_angstrom": [[10.962, 0.102, 0.023], [0.102, 11.529, -0.017], [0.023, -0.017, 10.858]], "sites_fractional": [["Ta", 0.4644, 0.8388, 0.2139], ["Ta", 0.9535, 0.6761, 0.3475], ["O", 0.9933, 0.3241, 0.9486], ["Nb", 0.2135, 0.4076, 0.4899], ["O", 0.0265, 0.9321, 0.0864], ["N", 0.3573, 0.3283, 0.5622], ["O", 0.1693, 0.7723, 0.4951], ["Ta", 0.1774, 0.8437, 0.0406], ["O", 0.8609, 0.8097, 0.3735], ["O", 0.4608, 0.1171, 0.4216], ["N", 0.2528, 0.9698, 0.9501], ["O", 0.3113, 0.7578, 0.9367], ["Ta", 0.6111, 0.5906, 0.6162], ["O", 0.6712, 0.7656, 0.5366], ["O", 0.8783, 0.3595, 0.7051], ["N", 0.4783, 0.9294, 0.8499], ["O", 0.3934, 0.5512, 0.918], ["N", 0.5474, 0.2138, 0.1937], ["O", 0.2398, 0.3763, 0.1042], ["O", 0.6235, 0.5514, 0.2765], ["Nb", 0.5447, 0.4697, 0.915], ["O", 0.2214, 0.2568, 0.7913], ["Ta", 0.1796, 0.3054, 0.9608], ["O", 0.749, 0.1182, 0.7173], ["Ta", 0.0998, 0.1784, 0.3645], ["O", 0.2046, 0.7518, 0.7408], ["Ta", 0.367, 0.2733, 0.1745], ["O", 0.3632, 0.872, 0.3952], ["N", 0.7138, 0.3555, 0.9182], ["O", 0.629, 0.5717, 0.0193], ["Nb", 0.5629, 0.0798, 0.3061], ["Ta", 0.5064, 0.8393, 0.5051], ["Ta", 0.1951, 0.859, 0.3481], ["Ta", 0.2371, 0.6118, 0.8655], ["N", 0.7112, 0.9291, 0.8395], ["N", 0.9299, 0.5692, 0.7802], ["O", 0.8725, 0.5826, 0.2387], ["Ta", 0.2982, 0.1852, 0.6596], ["O", 0.8672, 0.5395, 0.003], ["O", 0.7977, 0.1396, 0.0684], ["O", 0.1668, 0.4678, 0.8967], ["Ta", 0.6252, 0.7982, 0.9057], ["Ta", 0.7521, 0.9064, 0.4676], ["Ta", 0.5284, 0.3294, 0.6128], ["N", 0.7315, 0.0655, 0.3952], ["O", 0.9464, 0.2002, 0.4709], ["N", 0.4541, 0.0036, 0.162], ["Ta", 0.3106, 0.8859, 0.7974], ["O", 0.4006, 0.4098, 0.2824], ["N", 0.8607, 0.9758, 0.5817], ["O", 0.1097, 0.163, 0.0227], ["O", 0.4265, 0.6754, 0.2578], ["O", 0.9992, 0.5956, 0.4844], ["Ta", 0.2906, 0.6789, 0.5804], ["Ta", 0.9286, 0.6844, 0.9109], ["O", 0.4995, 0.3558, 0.0229], ["N", 0.2806, 0.5549, 0.4472], ["N", 0.5869, 0.9649, 0.5964], ["O", 0.7417, 0.3615, 0.1639], ["N", 0.0913, 0.698, 0.9717], ["O", 0.6753, 0.265, 0.5379], ["Nb", 0.5865, 0.046, 0.7461], ["O", 0.1253, 0.0025, 0.3708], ["Ta", 0.7345, 0.5177, 0.1529], ["Ta", 0.4137, 0.0515, 0.9981], ["O", 0.9455, 0.0587, 0.8821], ["O", 0.276, 0.0237, 0.7033], ["N", 0.7681, 0.5497, 0.5646], ["O", 0.9332, 0.8197, 0.8003], ["O", 0.5732, 0.125, 0.9463], ["N", 0.2743, 0.8421, 0.1828], ["N", 0.3346, 0.1979, 0.0095], ["O", 0.1168, 0.3454, 0.3608], ["N", 0.5614, 0.4556, 0.7299], ["Ta", 0.8008, 0.1482, 0.5338], ["Nb", 0.9223, 0.4997, 0.6226], ["Nb", 0.4531, 0.5459, 0.358], ["O", 0.5491, 0.7991, 0.0667], ["N", 0.587, 0.8867, 0.3403], ["O", 0.0942, 0.4269, 0.6052], ["O", 0.3807, 0.8274, 0.6353], ["O", 0.5478, 0.4659, 0.4949], ["N", 0.4795, 0.1867, 0.7062], ["N", 0.4689, 0.6675, 0.5176], ["Ta", 0.8727, 0.4115, 0.8769], ["Ta", 0.8634, 0.9681, 0.7697], ["O", 0.0829, 0.7448, 0.2694], ["Ta", 0.6608, 0.2401, 0.0457], ["O", 0.7784, 0.7536, 0.9763], ["Ta", 0.9707, 0.0875, 0.0638], ["O", 0.1834, 0.1808, 0.5262], ["O", 0.9933, 0.1446, 0.2296], ["O", 0.2584, 0.1883, 0.2703], ["O", 0.6053, 0.6867, 0.7779], ["O", 0.2856, 0.56, 0.6998]]}, "run_times": ["r²SCAN and HSE06 on the channel in our DFT code, 2 runs (3 to 12 atoms): 8 to 30 s each on 16 vCPUs (AMD EPYC, Intel Xeon).", "melt, quench and vibrations of the glass with PET-MAD, 6 runs (95 atoms): 1,629 to 1,989 s each on 4 vCPUs (AMD EPYC).", "r²SCAN relaxation of the glass in our DFT code, 6 runs (95 atoms): 158 to 408 s each on 16 vCPUs (AMD EPYC, Intel Xeon).", "levels of the glass in our DFT code, once with HSE06 and twice with dielectric-dependent PBE0, 6 runs (95 atoms): 181 to 330 s each on 16 vCPUs (AMD EPYC, Intel Xeon).", "melt and quench of the film with PET-MAD, 16 runs (123 atoms): 749 to 2,502 s each on 4 vCPUs (AMD EPYC, Intel Xeon).", "relaxation of the sheet on the film with PET-MAD and D3, 16 runs (159 atoms): 162 to 1,075 s each on 4 vCPUs (AMD EPYC, Intel Xeon).", "r²SCAN+rVV10 relaxation of the stack in our DFT code, 16 runs (159 atoms): 79 to 148 s each on 16 vCPUs (AMD EPYC, Intel Xeon)."]}